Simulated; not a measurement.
{"title": "Cl* + H* → HCl(g), at the two atoms of one dimer (Si–Cl and Si–H) on Si(001)-2×1, strained by +1.5% in its plane", "sort": "recombinative desorption", "process": "epitaxy on Si from the vapour, or its doping, pretreatment or contamination", "equation": "Cl* + H* → HCl(g)", "surface": "Si(001)-2×1, strained by +1.5% in its plane: rows of dimers, eight to a cell. It is clean but for the reacting site. The site is the two atoms of one dimer (Si and Si), of which the first bears Cl and the second H. In the equation, * marks a group on the surface.", "series": [{"series": "recombinative desorption, as the strain changes (reaction: Cl* + H* → HCl(g); crystal: Si; face: (001)-2×1; cover of the other sites: none; at the two atoms of one dimer (Si–Cl and Si–H))", "what_changes": "the strain", "here": "strained by +1.5% in its plane"}, {"series": "recombinative desorption, as the reaction changes (crystal: Si; face: (001)-2×1; cover of the other sites: none; site: the two atoms of one dimer; strain: strained by +1.5% in its plane)", "what_changes": "the reaction", "here": "Cl* + H* → HCl(g), at the two atoms of one dimer (Si–Cl and Si–H)"}, {"series": "recombinative desorption, as the crystal changes (reaction: Cl* + H* → HCl(g); face: (001)-2×1; cover of the other sites: none; site: the two atoms of one dimer; strain: strained by +1.5% in its plane)", "what_changes": "the crystal", "here": "Si, at the two atoms of one dimer (Si–Cl and Si–H)"}, {"series": "recombinative desorption, as the cover of the other sites changes (reaction: Cl* + H* → HCl(g); crystal: Si; face: (001)-2×1; strain: strained by +1.5% in its plane; at the two atoms of one dimer (Si–Cl and Si–H))", "what_changes": "the cover of the other sites", "here": "none"}, {"series": "recombinative desorption, as the site changes (reaction: Cl* + H* → HCl(g); crystal: Si; face: (001)-2×1; cover of the other sites: none; strain: strained by +1.5% in its plane)", "what_changes": "the site", "here": "at the two atoms of one dimer (Si–Cl and Si–H)"}], "method": {"slab": "The slab has 7 atomic layers, and was built, before its strain, at the bulk's r²SCAN+rVV10 lattice constants. Its lowest two layers are held, as is the underside's ending of H. The top's reconstruction and cover were chosen, and weren't tested against others. For this record DFT relaxed all but the 64 held atoms of the slab's 146 (Si₁₁₂H₃₃Cl), in a periodic cell of 15.61 by 15.61 Å at 90° (2.44 nm²) that is 25 Å high.", "dft": "Plane-wave PAW DFT in our DFT code, with a cutoff of 510 eV (around which the plane waves fade out), the single k-point (0.25, 0.25), Gaussian smearing of 0.02 eV and a dipole correction. Each gas is one molecule in a box, at the same cutoff. Structures were converged on r²SCAN+rVV10's own forces, to 0.03 eV/Å unless a doubt says otherwise, by our optimiser, in which a learned potential only chooses the next point. Each energy is then a single point with a search for lower electronic states, magnetic ones included. The values in HSE06-D3(BJ), rev-vdW-DF2 and RPBE are such single points on r²SCAN+rVV10's structures, and not those methods' own minima or saddles. RPBE has no dispersion term, so can put a state that dispersion binds, as it does a large adsorbed molecule, far too high.", "search": "Paths were searched with the potential PET-MAD (PET-MAD-S 1.6, learned from r²SCAN without spin), with D3(BJ) added. From 3 choices of reacting atoms it relaxed 95 poses with the bonds half made, tried to climb from 3 of them to saddles, and drove the bonds from 10 other starts, and found 10 paths, repeats included. 2 of the lowest paths were then tried in DFT. The record gives one that runs downhill from the gas if there is one, and otherwise the lowest, preferring those without side reactions. A lower path, or another reaction altogether, may exist.", "zero_point_terms": "They are harmonic, from the vibrations of 8 atoms at and around the reacting bonds, with all the others held. Each is for r²SCAN+rVV10's own states, and needn't suit a method whose value is between others."}, "known_errors": ["This sort of step missed our check against measurements. Against 6 measured barriers to the desorption of H₂ from Si, Ge and diamond, and of HCl and HBr from Ge, with zero-point terms added and the lowest of our mechanisms for each, r²SCAN+rVV10 was off by 0.33 eV on average (15% of their mean size), and too high in 4. On the same structures the error was 0.34 eV (15%) in HSE06-D3(BJ), 0.43 eV (19%) in rev-vdW-DF2, 0.49 eV (21%) in RPBE. Of 8 differences over 0.3 eV between those cases, r²SCAN+rVV10 had the right sign in 8, and was off by 0.63 eV (39%) on average. Most of the references rest on desorption peaks with an assumed prefactor, and are uncertain by about 15%. The largest misses, on diamond, are each for one mechanism. ", "In 94 random steps of this kind, a second search with two to four times the tries found a path more than 0.1 eV lower, or one with no barrier, in 6, where barriers averaged 1.0 eV. Six slower ones hadn't ended, and neither search can find a mechanism that wasn't among its routes.", "On our structures, mostly of non-metals, VASP's single points repeated 133 of r²SCAN+rVV10's barriers to 0.008 eV on average (1% of their mean size), and 159 reaction energies to 0.012 eV (1%). A finer k-mesh moved such values by under 0.01 eV on average (under 1%), and by 0.17 eV at most.", "Energies are electronic ones, extrapolated to no smearing, with no zero-point, thermal or entropy terms and no spin–orbit coupling. They hold for this slab and coverage, and the slab's size wasn't varied for this case."], "doubts": ["Some of these results are doubtful; see the notes after them."], "reacting_bonds": {"site_and_mechanism": "the two groups join and leave", "bonds_to_form": ["Cl146–H145"], "bonds_to_break": ["Si12–H145"], "pairs_that_the_search_drew_together": ["Si12–Cl146"], "bonds_free_to_break_or_stay": ["Si11–Cl146"]}, "outcome": "No saddle was found. So as far as it was followed, the step needs only the rise to the products apart. The rest of the way to the gas wasn't calculated.", "values": [{"quantity": "rise with no saddle", "definition": "The energy of the products apart less that of the surface before the step. r²SCAN+rVV10 found no saddle on the way. The other methods didn't test for one.", "eV": {"r²SCAN+rVV10": 2.95, "HSE06-D3(BJ)": 2.86, "rev-vdW-DF2": 2.68, "RPBE": 2.36}, "agreement": "The slab's 3 methods with dispersion span 0.27 eV, or 9% of r²SCAN+rVV10's value.", "zero_point_term_to_add_eV": {"r²SCAN+rVV10": -0.08}}, {"quantity": "largest rise", "definition": "Each method's own largest rise from one state to a later one, between the reactants and the products, among the states that it calculated. In r²SCAN+rVV10 it's from the surface before the step to the products apart.", "eV": {"r²SCAN+rVV10": 2.95, "HSE06-D3(BJ)": 2.86, "rev-vdW-DF2": 2.68, "RPBE": 2.42}, "agreement": "The slab's 3 methods with dispersion span 0.27 eV, or 9% of r²SCAN+rVV10's value.", "zero_point_term_to_add_eV": {"r²SCAN+rVV10": -0.08}}, {"quantity": "reaction energy", "definition": "The energy of the products apart less that of the surface before the step. It's negative where the step releases energy. The surface after is the lowest of 3 relaxed forms.", "eV": {"r²SCAN+rVV10": 2.95, "HSE06-D3(BJ)": 2.86, "rev-vdW-DF2": 2.68, "RPBE": 2.36}, "agreement": "The slab's 3 methods with dispersion agree on the sign, and span 0.27 eV, or 9% of r²SCAN+rVV10's value. RPBE, without dispersion, has the same sign as r²SCAN+rVV10.", "zero_point_term_to_add_eV": {"r²SCAN+rVV10": -0.08}}, {"quantity": "reaction energy before anything leaves", "definition": "The energy of the path's end less that of the surface before the step.", "eV": null, "withheld_because": ["At the path's end three neighbouring dimers tilt alike, unlike those of the surface after the step."]}, {"quantity": "desorption energy of what leaves", "definition": "The energy of the products apart less that of the path's end. It includes the surface's relaxation afterwards, and no barrier to it was searched for.", "eV": null, "withheld_because": ["At the path's end three neighbouring dimers tilt alike, unlike those of the surface after the step."]}], "notes": ["HSE06-D3(BJ)'s values are less sure, since the program warned of the surface before the step, the path's end and the surface after the step (dispersion reference change)."], "states": {"about": "All of these are r²SCAN+rVV10's, unless a key names another method. An atom's number is its place in the cell, and a bonded neighbour is any atom within about 1.3 times the sum of the covalent radii, which at a saddle can be a mere contact. Energies count from the surface before the step, with any arriving gas far away. Stiff vibrations are the harmonic ones above 1300 cm⁻¹, of the atoms around the reacting bonds alone. Bader's charges are left out where their basins were doubtful, and on a slab with covalent bonds between like atoms, where their signs can mislead. Löwdin's are on another scale, and are too positive by the electrons that their orbitals miss, as their mean shows. A slab's gap and edges are those of the whole thin slab at its k-points, surface states and underside included, so they aren't the material's own. Those points omit Γ, so they can overstate even the slab's gap, and serve only to compare states. Where a molecule has no bound empty level, its LUMO is a state of its box. The dipole is the whole cell's, and is positive where its positive end is on top.", "in_order": [{"state": "the surface before the step", "is": "a minimum", "energy_eV": 0.0, "lengths_Å": {"Cl146–H145": 3.67, "Si12–H145": 1.49, "Si12–Cl146": 3.72, "Si11–Cl146": 2.08}, "stiff_vibrations_per_cm": [2167], "bonded_neighbours_Å": {"Si11": "Cl146 2.08, Si27 2.37, Si23 2.37, Si12 2.41", "Si12": "H145 1.49, Si24 2.37, Si28 2.37, Si11 2.41", "H145": "Si12 1.49", "Cl146": "Si11 2.08"}, "loewdin_charges_e": {"Si11": 0.39, "Si12": 0.14, "H145": -0.03, "Cl146": -0.23, "mean of all atoms": 0.04}, "gap_eV": {"r²SCAN+rVV10": 0.49, "HSE06-D3(BJ)": 0.86}, "band_edges_from_the_vacuum_eV": {"r²SCAN+rVV10": {"highest_filled": -5.34, "lowest_empty": -4.86}, "HSE06-D3(BJ)": {"highest_filled": -5.51, "lowest_empty": -4.65}}, "dipole_e_Å": -0.41}, {"state": "the path's start", "is": "a minimum", "energy_eV": 0.0, "lengths_Å": {"Cl146–H145": 3.67, "Si12–H145": 1.49, "Si12–Cl146": 3.72, "Si11–Cl146": 2.08}}, {"state": "the path's end", "is": "a minimum", "lengths_Å": {"Cl146–H145": 1.32, "Si12–H145": 2.32, "Si12–Cl146": 3.64, "Si11–Cl146": 4.96}, "stiff_vibrations_per_cm": [2336], "bonded_neighbours_Å": {"Si11": "Si12 2.29, Si23 2.34, Si27 2.34", "Si12": "Si11 2.29, Si24 2.38, Si28 2.38", "H145": "Cl146 1.32", "Cl146": "H145 1.32"}, "loewdin_charges_e": {"Si11": 0.24, "Si12": -0.12, "H145": 0.21, "Cl146": -0.24, "mean of all atoms": 0.04}, "gap_eV": {"r²SCAN+rVV10": 0.43, "HSE06-D3(BJ)": 0.78}, "dipole_e_Å": -0.74}, {"state": "the surface after the step", "is": "a minimum", "bonded_neighbours_Å": {"Si11": "Si12 2.33, Si27 2.39, Si23 2.39", "Si12": "Si11 2.33, Si24 2.35, Si28 2.35"}, "loewdin_charges_e": {"Si11": -0.12, "Si12": 0.23, "mean of all atoms": 0.04}, "gap_eV": {"r²SCAN+rVV10": 0.43, "HSE06-D3(BJ)": 0.8}, "band_edges_from_the_vacuum_eV": {"r²SCAN+rVV10": {"highest_filled": -5.28, "lowest_empty": -4.85}, "HSE06-D3(BJ)": {"highest_filled": -5.44, "lowest_empty": -4.64}}, "dipole_e_Å": -0.34}, {"state": "the leaving gas", "is": "a molecule of HCl", "lengths_Å": {"Cl146–H145": 1.28}, "stiff_vibrations_per_cm": [2972], "bonded_neighbours_Å": {"H145": "Cl146 1.28", "Cl146": "H145 1.28"}, "loewdin_charges_e": {"H145": 0.28, "Cl146": -0.19, "mean of all atoms": 0.05}, "homo_lumo_gap_eV": {"r²SCAN+rVV10": 7.77, "HSE06-D3(BJ)": 8.29}}]}, "structures": {"about": "Positions in Å of the reacting groups and the atoms that hold them, with the vacuum along +z. The slab is periodic in its plane, so two bonded atoms may be printed a cell apart. The minima and saddles are r²SCAN+rVV10's.", "the path's start": "Si11 8.61 7.80 14.88; Si12 11.03 7.80 14.88; Si23 7.92 5.89 13.66; Si24 11.58 5.81 13.71; Si27 7.91 9.72 13.66; Si28 11.58 9.79 13.71; H145 11.47 7.80 16.31; Cl146 7.84 7.80 16.81", "the path's end": "Si11 8.92 7.80 14.38; Si12 11.13 7.80 14.98; Si23 7.90 5.83 13.67; Si24 11.59 5.83 13.73; Si27 7.90 9.78 13.67; Si28 11.59 9.78 13.73; H145 11.36 7.80 17.29; Cl146 11.55 7.80 18.60"}, "notes_on_the_results": {"doubts": ["Another proposed path, which might be lower, came to nothing in DFT. The path has a hump, at which no saddle was found."]}, "run_times": ["relaxations with the learned potential PET-MAD and D3(BJ) (146 atoms): 62 s on 8 vCPUs (AMD EPYC).", "r²SCAN+rVV10 relaxation in our DFT code, with the learned potential PET-MAD choosing the steps, 6 runs (144 to 146 atoms): 79 to 171 s each on 16 vCPUs (AMD EPYC, Intel Xeon).", "r²SCAN+rVV10 single point in our DFT code, with a search for lower electronic states, 9 runs (144 to 146 atoms): 153 to 544 s each on 16 vCPUs (AMD EPYC, AMD EPYC 9755, Intel Xeon).", "search for the step's paths with the learned potential PET-MAD and D3(BJ) (146 atoms): 2,074 s on 16 vCPUs (Intel Xeon).", "r²SCAN+rVV10 search for saddles and their ends in our DFT code, with the learned potential PET-MAD choosing the steps (146 atoms): 12,287 s on 16 vCPUs (AMD EPYC).", "r²SCAN+rVV10 relaxation of a molecule in our DFT code, with the learned potential PET-MAD choosing the steps (2 atoms): 21 s on 8 vCPUs (AMD EPYC).", "r²SCAN+rVV10 single point of a molecule in our DFT code, with a search for lower electronic states (2 atoms): 26 s on 8 vCPUs (AMD EPYC).", "rev-vdW-DF2 single point of a molecule in our DFT code, with a search for lower electronic states (2 atoms): 29 s on 8 vCPUs (AMD EPYC).", "RPBE single point of a molecule in our DFT code, with a search for lower electronic states (2 atoms): 12 s on 8 vCPUs (AMD EPYC).", "HSE06-D3(BJ) single point of a molecule in our DFT code, with a search for lower electronic states (2 atoms): 13 s on 8 vCPUs (AMD EPYC).", "rev-vdW-DF2 single point in our DFT code, with a search for lower electronic states (146 atoms): 82 s on 16 vCPUs (AMD EPYC).", "RPBE single point in our DFT code, with a search for lower electronic states (146 atoms): 81 s on 16 vCPUs (AMD EPYC).", "HSE06-D3(BJ) single point in our DFT code, with a search for lower electronic states (146 atoms): 1,196 s on 16 vCPUs (Intel Xeon).", "rev-vdW-DF2 single points on 2 structures in our DFT code, with a search for lower electronic states (146 atoms): 123 s on 16 vCPUs (AMD EPYC).", "RPBE single points on 2 structures in our DFT code, with a search for lower electronic states (146 atoms): 122 s on 16 vCPUs (AMD EPYC).", "HSE06-D3(BJ) single points on 2 structures in our DFT code, with a search for lower electronic states (146 atoms): 1,462 s on 16 vCPUs (AMD EPYC).", "r²SCAN+rVV10 force constants by finite differences in our DFT code, 3 runs (144 to 146 atoms): 354 to 1,901 s each on 16 vCPUs (AMD EPYC).", "r²SCAN+rVV10 force constants by finite differences in our DFT code (2 atoms): 23 s on 8 vCPUs (AMD EPYC)."]}